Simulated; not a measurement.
{"formula": "GaSe", "space_group": "R3m", "property": "point defect", "of": {"defect": "Se vacancy", "site": ["Se", "3a", 0, 0, 0.4823]}, "method": {"name": "r²SCAN+rVV10 supercell at one k-point, searched from several starting structures in PBEsol, corrected for its size, and set against HSE06's band edges, with the energies of the states that are stable or nearly so from a larger supercell of 128 atoms", "program": "VASP 6.6.1, with our DFT code for the band edges and the permittivity, and pydefect 0.10.1 for the correction", "known_error": "Seven anion vacancies' levels were 0.6 eV from measured ones on average; formation energies were 0.5 eV off for Schottky and Frenkel pairs, nearly all in halides, and a like calculation of neutral oxygen vacancies was 0.8 eV off; those tests had no larger supercell."}, "notes": ["The remaining notes are on the crystal's structure and ground state.", "The gap in r²SCAN+rVV10 is typically 20 to 30% too narrow, by our tests."], "caution": "Some of these results are doubtful; see the notes after them.", "structure": {"cell": {"a": 3.755, "c": 24.09}, "sites": [["Ga", "3a", 0, 0, 0], ["Ga", "3a", 0, 0, 0.1009], ["Se", "3a", 0, 0, 0.2853], ["Se", "3a", 0, 0, 0.4823]], "relaxed_in": "r²SCAN+rVV10", "starting_structure": "a calculated one from the Materials Project"}, "values": {"host_band_gap_eV": 1.84, "stable_charges": [0, -1, -2], "further_charges_may_be_stable": true, "transition_levels": [{"charges": "0/-1", "above_valence_band_eV": 1.06, "below_conduction_band_eV": 0.78}, {"charges": "-1/-2", "above_valence_band_eV": 1.35, "below_conduction_band_eV": 0.49}], "formation_energy_with_fermi_level_at_valence_band_top_eV": {"0": 1.73, "-1": 2.79, "-2": 4.14, "-4": 8.71}, "formation_energy_with_fermi_level_in_mid_gap_eV": 1.73, "growth_for_these_energies": {"favours_the_defect": "most", "chemical_potentials_from_elements_at_0_K_eV": {"Se": -1.35}, "in_equilibrium_with": ["elemental Ga"]}, "opposite_growth": {"chemical_potentials_from_elements_at_0_K_eV": {"Se": -0.77}, "in_equilibrium_with": ["solid Ga₂Se₃ from the Materials Project"], "adds_to_formation_energy_eV": 0.59}, "unpaired_electrons": {"0": 0, "-1": 1, "-2": 0}, "capture_of_a_carrier": {"charge_before": -1, "captures": "hole", "zero_phonon_line_eV": 1.06, "relaxation_energy_eV": 0.38, "mean_phonon_energy_meV": 18, "huang_rhys_factor": 21.9, "classical_barrier_to_nonradiative_capture_eV": 0.3, "emission_peak_if_radiative_eV": 0.68, "emission_width_at_300_K_eV": 0.34}}, "ground_state": {"method": "r²SCAN+rVV10", "program": "our DFT code", "energy_above_hull_meV_per_atom": 0, "magnetic_order": "none"}, "notes_on_the_results": {"notes": ["Charges from +2 to −4 were calculated, in a supercell of 48 atoms whose images lie 11.2 Å apart. There, at one mean-value k-point, away from Γ, VASP relaxed 42 defect structures with PBEsol, and then, with r²SCAN+rVV10, the best at each charge that the defect held. A relaxation stops, often at its first step in the second functional, once it is predicted to gain under 4 meV more in the first or 8 meV in the second, and that gain is counted. One that runs out of steps may have up to 50 meV left. The size correction (after Kumagai and Oba) uses a static permittivity of 6.1 to 10.4 by axis. Each of two sites of Se had its own search through the charges. The numbers here are for the site Se2, on which the defect costs least in r²SCAN+rVV10, to within 0.1 eV, in mid-gap.", "Aligned by the mean electrostatic potential, HSE06's valence-band top lies 0.18 eV below r²SCAN+rVV10's, and its conduction-band bottom 0.26 eV above r²SCAN+rVV10's, whose gap is 1.40 eV with the supercell's settings. Unless it is said below, a deep level stays put while those edges move, so its depth changes by that edge's shift.", "With r²SCAN+rVV10, VASP also relaxed the states that are stable or nearly so in a larger supercell, of 128 atoms whose images lie 15.0 Å apart, and corrected them likewise. That changed their energies by −0.04 eV at 0, +0.04 eV at −1 and +0.22 eV at −2. The results include those changes, while the structures, the relaxation that follows a capture and the energy of any state that wasn't run there are the first cell's. Counting from the valence-band top, the first cell alone gave (0/−1) at 0.98 eV; (−1/−2) at 1.17 eV. A still larger cell might move (−1/−2) by up to as much again, either way.", "Not every state passed its checks in the larger supercell: at a charge of −3, a carrier that was held in the first cell didn't stay localised there. So that cell gives no settled energy at a charge of −3. Any figure for that charge is only rough, and takes its change from the nearest states that passed, as +0.22 eV at −3.", "At a charge of 0, its 3 nearest Ga (at first 2.46 Å away) move about 0.3 Å inwards. At a charge of −1, with one unpaired electron and 47% of the atoms' spin on three Ga, its 3 nearest Ga (at first 2.46 Å away) move by 0.2 to 0.6 Å inwards. At a charge of −2, one Ga atom nearby moves 1.1 Å towards the site, and then has 3 Ga at 2.48 to 2.55 Å and 2 Se at 2.80 to 3.01 Å.", "At a charge of −1 the defect can capture a hole from the valence-band top, which frees 1.06 eV. The atoms then move, by 6.0 amu^½ Å in mass-weighted distance, and give 0.38 eV to phonons, so the emission peaks at 0.68 eV. Of that relaxation, 0.05 eV is the correction for the cell's size, mostly for the ions' polarisation beyond it. The motion and its forces are only those within the cell. By the forces that set off that motion, the phonons' mean energy is 18 meV, and so the Huang–Rhys factor is 22. That makes the band 0.19 eV wide at half its height in the cold, and 0.34 eV at 300 K. The two states' parabolas cross 0.30 eV up, which is the classical barrier to capture without light. Any error in HSE06's gap passes into these energies. Stiff modes rule the phonons' mean energy, so the Huang–Rhys factor is a lower bound. In our tests in GaN, this method's emission peaks were 0.15 to 0.9 eV too low.", "The levels on the other site are only for information, and are from r²SCAN+rVV10's energies in the first supercell, counted from HSE06's valence-band top. On Se1 it costs as much in mid-gap, and has (0/−1) at 0.97 eV; (−1/−2) at 1.16 eV.", "This method gives each carrier all of its band edge's move from r²SCAN to HSE06, or none of it, though a carrier may really take a part. Carriers that several atoms near the defect share, or that spread widely only in the larger supercell, are given none, which may leave the calculated state too low at a charge of −3. So the energy at a charge of −3 turns on that, and isn't settled.", "These numbers aren't settled, and are only for information. With the Fermi level at the valence-band top, the formation energy came out at 6.49 eV at a charge of −3.", "The size correction reaches 3.4 eV in the first supercell, so the energy at a charge of −4 is less sure. Only the nearest neighbours are listed, so longer bonds may be left out. An element's sites are numbered in the order in which the structure lists them."]}, "run_times": {"this_property": ["Our DFT code, r²SCAN single point, 2 runs (4 atoms): 5 s (100 k-points) and 12 s (400 k-points) on 4 vCPUs.", "Our DFT code, r²SCAN single point with band energies, 4 runs (4 atoms): from 7 s (100 k-points, bands at 25 k-points) to 11 s (100 k-points, bands at 80 k-points) on 4 vCPUs, summing to 36 s.", "Our DFT code, HSE06 single point with band energies (4 atoms, 196 k-points, bands at 2 k-points): 23 s on 16 vCPUs (AMD EPYC).", "Our DFT code, r²SCAN DFPT Γ-point phonons, permittivity and Born charges with their ground state (4 atoms, 256 k-points, 864-point k-mesh for the density and further k-points of its own for the field's response): 31 s on 16 vCPUs (AMD EPYC).", "pydefect, finite-size charge corrections, 46 runs: 2 to 3 s each on 4 vCPUs, summing to 99 s.", "Its runs, timed or not, include those on the perfect crystal, and any on an element, but not those behind its hull of competing phases."]}}